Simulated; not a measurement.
{"formula": "VSe2", "space_group": "P-3m1", "property": "the optical frequencies, with the atoms that move in each", "method": {"name": "lattice dynamics at Γ, starting from the crystal as relaxed in SCAN", "program": "VASP 6.6.1", "run_in": "SCAN", "as_run": ["VASP calculated the vibrations at Γ from displacements in SCAN, for the relaxed crystal, in its magnetic order."], "in_general": "The harmonic frequencies at the zone centre of the primitive cell are calculated in the ground state's own method and magnetic order, for a metal or an insulator. They leave out the longitudinal shift, anharmonicity and the rest of the zone, so they can't show that a crystal is stable. Against 15 or more crystals' measurements, r²SCAN's and HSE06's highest frequency was typically 2 or 3% off, more if soft. Our DFT code gives the force constants, or VASP the forces on displaced atoms, from which our own scripts take them. The scripts impose the crystal's symmetry and the acoustic sum rule, and find the modes.", "caveats": ["The ground state's runs didn't search the filling of the open d or f shell, so a state of lower energy, perhaps with a gap, may have been missed."]}, "notes": ["VASP calculated the vibrations at Γ from displacements in SCAN, for the relaxed crystal, in its magnetic order."], "values": {"lowest_optical_vibration_at_Γ_in_cm⁻¹": 145, "highest_vibration_at_Γ_without_the_longitudinal_shift_in_cm⁻¹": 314}, "structure": {"cell": {"a": 3.405, "c": 6.348}, "sites": [["V", "1a", 0, 0, 0], ["Se", "2d", "1/3", "2/3", 0.2415]], "relaxed_in": "SCAN", "starting_structure": "a calculated one from the Materials Project"}, "notes_on_the_results": {"notes": ["Optical vibrations at Γ in cm⁻¹, each with the element that has the largest share of its kinetic energy: 145 (×2, 100% Se), 159 (×2, 76% V), 200 (100% Se), 314 (76% V).", "Each element's frequency in cm⁻¹, if one of its atoms moved in every primitive cell, all in step, with the other atoms held, as a root mean square over sites and directions: V 194 and Se 140. That leaves out the forces between an atom and its own copies, the nearest 3.4 Å away, so an atom that moved alone could be far faster. The root mean square of all the frequencies at Γ, with the three acoustic ones as zero, is 160 cm⁻¹."]}, "run_times": {"this_calculation": ["VASP, SCAN forces in one displaced cell for Γ phonons, 4 runs (3 atoms, 3,600 k-points, spin-polarised): 14 to 28 min each on 16 vCPUs (AMD EPYC), summing to 82 min."]}}